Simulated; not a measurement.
{"formula": "BaCu(SeO3)2", "space_group": "C2/c", "property": "magnetic ordering temperature, exchange couplings and magnons", "method": {"name": "r²SCAN fit to collinear orders' energies, with a classical Monte Carlo", "program": "The DFT code and UppASD 6.0.2", "known_error": "On insulators in our tests, it came within a quarter of the measured ordering temperature for 8 of 17, and was mostly too high."}, "notes": ["The couplings are from the energies of collinear orders, with the relaxed crystal held. 12 runs were made, in cells of up to 40 atoms. The k-meshes have 12 to 24 points.", "The Curie–Weiss temperature is much rougher than an ordering temperature, and can have the wrong sign where couplings compete.", "With the same couplings, quantum spins S would have mean-field and Curie–Weiss temperatures (S + 1)/S times as large as these classical ones.", "The remaining notes are on the crystal's structure and ground state.", "r²SCAN can choose the wrong magnetic order, or give one to a crystal that really has none."], "caution": "Some of these results are doubtful; see the notes after them.", "values": {"neel_temperature_K": null}, "structure": {"cell": {"a": 8.155, "b": 5.153, "c": 15.821, "beta": 90.71}, "sites": [["Ba", "4e", 0, 0.0242, 0.25], ["Cu", "4a", 0, 0, 0], ["Se", "8f", 0.1401, 0.494, 0.4098], ["O", "8f", 0.0251, 0.288, 0.0794], ["O", "8f", 0.0423, 0.2114, 0.9033], ["O", "8f", 0.183, 0.4536, 0.3072]], "relaxed_in": "r²SCAN", "starting_structure": "a measured one from the Crystallography Open Database"}, "ground_state": {"method": "r²SCAN", "program": "dft", "energy_above_hull_meV_per_atom": 0, "magnetic_order": "antiferromagnetic"}, "notes_on_the_results": {"notes": ["This fit gave KCuF₃ five times its measured temperature, so with spins on Cu none of the figures below is given as a value.", "They are fitted to E = −Σ J e·e over pairs of unit vectors, so a positive J favours parallel spins. There are 5 couplings, out to 9.2 Å, which take in those of longer bonds. The fit has no separate term for 3 bonds within that reach. The fit misses the energies by 0.00 meV per spin, where those energies span 8.3 meV per spin. The spins are Cu 1.0 μB, by the orders' net moments.", "The chief couplings in meV, each with the first atom's number of such neighbours and how their spins lie: Cu–Cu −0.13 (2 at 4.82 Å, half opposed), −0.03 (2 at 4.82 Å, half opposed), −4.07 (2 at 5.15 Å, opposed), −0.01 (2 at 7.91 Å, opposed), 0.00 (4 at 9.22 Å, half opposed).", "All of one atom's couplings add up to: Cu +8.16 meV. In such a sum each counts as positive where it favours this order. In the model, parallel spins lie 8.3 meV per spin above this order, with the structure held.", "Cooled in UppASD, the model ends in a spiral or canted state, 0.10 meV per spin below this order. That gain is 2.3% of the cooled state's energy. In that state the Cu–Cu pairs at 4.82 Å that are opposed in this order have a mean cosine of 0.00, and the Cu–Cu pairs at 4.82 Å that are parallel in this order have a mean cosine of 0.00.", "In a classical Monte Carlo (UppASD) the cooled state orders at 4.8 K, against 32 K in mean field. That state isn't the collinear order that was calculated. Its layers or chains are hardly coupled, or their couplings cancel, and a lone layer or chain of such spins never quite orders. So the Monte Carlo's figure is only an estimate: the temperature at which the order spreads across the finite sample that was simulated, or across one of its layers. Whether and where the real crystal orders would depend on its anisotropy and on quantum fluctuations, which are left out. The Curie–Weiss temperature is −33 K.", "The remaining notes are on the crystal's structure and ground state.", "Without a U, the gap in r²SCAN of a compound with moments on an open d shell can be several times too narrow."]}, "run_times": {"this_property": ["r²SCAN single point, 11 runs (spin-polarised): from 14 s (20 atoms, 24 k-points) to 45 s (40 atoms, 16 k-points) on 16 vCPUs, summing to 5.4 min.", "r²SCAN single point (20 atoms, 24 k-points, spin-polarised): 24 s on 4 vCPUs (AMD EPYC).", "UppASD, classical Heisenberg Monte Carlo temperature scan with the model's ground state (4 spins and 24 couplings per cell, supercells of some thousands of spins): 29 s on 16 vCPUs (AMD EPYC).", "Together these used 96 vCPU-minutes."]}}